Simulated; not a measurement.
{"formula": "AuZn", "space_group": "P2_13", "property": "plasma frequency and Fermi velocity", "method": {"name": "r²SCAN", "program": "The DFT code and BoltzTraP2 26.3.1", "known_error": "In our tests on 28 metals, its plasma frequencies missed the measured ones by 13% in the median and were mostly too high, most of all in the magnets Fe and FeSn, at 1.7 and 2.6 times the measured."}, "notes": ["BoltzTraP2 interpolated the bands from 680 irreducible k-points. The sums over the Fermi surface are at 300 K, without spin–orbit coupling. The plasma frequency is Drude's, unscreened. All electrons are taken to have one mean free path λ, which isn't calculated. Correlations that make electrons heavier are left out."], "structure": {"cell": {"a": 5.026}, "sites": [["Au", "4a", 0.3482, 0.3482, 0.3482], ["Zn", "4a", 0.6538, 0.6538, 0.6538]], "relaxed_in": "r²SCAN", "starting_structure": "a calculated one from the Alexandria database"}, "values": {"plasma_frequency_eV": 6.85, "rms_fermi_velocity_1e5_m_per_s": 10.5, "resistivity_times_mean_free_path_1e-16_ohm_m2": 11.5}, "ground_state": {"method": "r²SCAN", "program": "dft", "energy_above_hull_meV_per_atom": 0, "magnetic_order": "none"}, "notes_on_the_results": {"notes": ["On their own k-mesh, these sums have 0.26 states per eV and atom at the Fermi level."]}, "run_times": {"this_property": ["r²SCAN single point with band energies, 2 runs (8 atoms, 432 k-points): 14 s (bands at 45 k-points) and 22 s (bands at 119 k-points) on 4 vCPUs (AMD EPYC).", "r²SCAN single point with band energies, 5 runs (8 atoms, 432 k-points): from 14 s (bands at 238 k-points) to 25 s (bands at 680 k-points) on 16 vCPUs (AMD EPYC), summing to 93 s.", "BoltzTraP2, band interpolation and Boltzmann transport, 4 runs (8 atoms, 4 bands): from 8 s (238 irreducible k-points) to 12 s (680 irreducible k-points) on 4 vCPUs (AMD EPYC), summing to 38 s.", "Together these used 30 vCPU-minutes."]}}